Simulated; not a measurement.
{"formula": "Na2U3Se8", "space_group": "C2/m", "property": "effective masses", "method": {"name": "r²SCAN+rVV10 without spin–orbit coupling or phonons, as the bare bands' conductivity masses, averaged over each edge's carriers at 300 K", "program": "The DFT code and BoltzTraP2 26.3.1", "known_error": "Our tests don't cover masses that fail their checks, or that are from a gap under 0.1 eV."}, "notes": ["Values are capped at 50 mₑ. A heavier mass is only rough, and the interpolation's noise can make it far too light.", "In reality an actinide's 5f bands are much changed by spin–orbit coupling and by correlation, which are left out, so the figures for any edge that is made of them are only a rough guide.", "The remaining notes are on the crystal's structure and ground state.", "A partly filled 5f shell has several states in r²SCAN, and a calculation can end in one that is up to 0.1 eV per atom above the lowest, with another gap and another ranking of the magnetic orders.", "The ground state's moments on uranium are the spins alone, without the orbital moments that spin–orbit coupling brings. The real moments on uranium, and their order, may be quite different, or they may vanish.", "r²SCAN puts the filled 5f levels of uranium too high and the empty ones too low, so the real gap may be much wider than r²SCAN's.", "r²SCAN+rVV10 can choose the wrong magnetic order, or give one to a crystal that really has none."], "caution": "Some of these results are doubtful; see the notes after them.", "structure": {"cell": {"a": 14.121, "b": 8.316, "c": 7.11, "beta": 107.31}, "sites": [["Na", "4i", 0.2713, 0, 0.8564], ["U", "2a", 0, 0, 0], ["U", "4h", 0, 0.2585, 0.5], ["Se", "4i", 0.1107, 0, 0.397], ["Se", "4i", 0.3832, 0, 0.5644], ["Se", "8j", 0.1108, 0.2326, 0.8935]], "relaxed_in": "r²SCAN+rVV10", "starting_structure": "a calculated one from the Alexandria database"}, "values": {"electron_mass_mₑ": null, "hole_mass_mₑ": null}, "ground_state": {"method": "r²SCAN+rVV10", "program": "dft", "energy_above_hull_meV_per_atom": 86, "magnetic_order": "ferrimagnetic", "kind_of_order_is_decided_in_this_method": false}, "notes_on_the_results": {"notes": ["Carrier masses, by BoltzTraP2 on the DFT code's bands in r²SCAN+rVV10 without spin–orbit coupling, whose gap is 0.07 eV. They are averaged over the carriers in all of a band edge's valleys at 300 K, with one relaxation time. Below, k is in the reciprocal axes of the conventional cell. The figures in these notes are only a guide, and aren't given as values.", "Electrons, whose edge lies at the zone-boundary point k = (0.5, 0.5, −0.5): 0.18 mₑ along b, 22.6 at 8° from c and 75 at 8° from the normal to the bc plane, with a harmonic mean of 0.53. Their density-of-states mass, that of one band with both spins which would hold as many carriers as all their valleys do, is 2.46 mₑ. At the edge's own wavevector, the next band of its spin lies 0.58 eV higher. Among the states within 0.1 eV of the edge, that vertical distance falls to about 0.36 eV. The other spin's edge lies about 0.34 eV higher.", "Holes, whose edge lies at the zone-boundary point k = (0.5, 0.5, −0.5): 0.32 mₑ along b, 93 at 5° from a and 130 at 5° from the normal to the ab plane, with a harmonic mean of 0.94. Their density-of-states mass, that of one band with both spins which would hold as many carriers as all their valleys do, is 3.62 mₑ. At the edge's own wavevector, the next band of its spin lies 0.58 eV lower. Among the states within 0.1 eV of the edge, that vertical distance falls to about 0.46 eV. The other spin's edge lies about 0.80 eV lower.", "With a gap under 0.1 eV the masses are unsure, since a slight error in the levels could close it, or change a light mass greatly.", "The remaining notes are on the crystal's structure and ground state.", "The magnetic order is undecided, since the lowest states are too close to rank with confidence."]}, "run_times": {"this_property": ["r²SCAN+rVV10 single point with band energies, 7 runs (13 atoms, 288 k-points, spin-polarised): from 28 s (bands at 42 k-points) to 3.0 min (bands at 320 k-points) on 16 vCPUs, summing to 10 min.", "BoltzTraP2, band interpolation and Boltzmann transport (13 atoms, 5 bands, 797 irreducible k-points): 28 s on 4 vCPUs (Intel Xeon).", "Together these used 2.8 vCPU-hours."]}}